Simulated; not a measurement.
{"formula": "La2FeSbO7", "space_group": "Imma", "property": "magnetic ground state among collinear orders", "method": {"name": "r²SCAN+U (U = 2.5 eV on Fe)", "program": "dft", "known_error": "On oxides and halides with a U in our tests, it told rightly whether a magnet has a net moment or is an antiferromagnet in 158 of 184, missed measured ordered moments by 0.3 μB on average, and gave an order to 10 of 11 that really have none. Its competing phases and elements may have used one too. Put on one zero, their energies agreed within 0.13 meV per atom in nine of ten, but about one magnetic run in fifty ended in another state."}, "notes": ["The moments are spins alone, and a site's is that within a sphere whose radius is about 0.4 of its atom's shortest bond.", "A label such as O4 counts that element's sites, in the structure's order.", "The values with spin–orbit coupling rest on a further run, with no atom moved and the spins started along c. All the others leave it out.", "In our tests on oxides, the gap in r²SCAN with a U missed measured ones by 0.5 eV on average, and was about as often too wide as too narrow."], "caution": "Some of these results are doubtful; see the notes after them.", "values": {"magnetic_order": "antiferromagnetic", "kind_of_order_is_decided_in_this_method": true, "net_moment_μB_per_formula_unit": 0.0, "site_moments_μB": {"Fe": [4.04, -4.04], "O4": [0.06, -0.06]}, "with_spin_orbit": {"sizes_of_spin_moments_μB": {"Fe": 4.04}}, "without_it_on_the_same_k_points": {"sizes_of_spin_moments_μB": {"Fe": 4.04}}, "list_of_orders": [{"order": "the ground state's order (spins opposed in all of the Fe–Fe pairs at 3.73 Å and all at 6.49 Å)", "energy_meV_per_magnetic_atom": -54}, {"order": "spins opposed in all of the Fe–Fe pairs at 3.73 Å and half at 6.49 Å", "energy_meV_per_magnetic_atom": -51}, {"order": "spins opposed in all of the Fe–Fe pairs at 3.73 Å and none at 6.49 Å", "energy_meV_per_magnetic_atom": -48}, {"order": "spins opposed in half of the Fe–Fe pairs at 3.73 Å and half at 6.49 Å", "energy_meV_per_magnetic_atom": -28}, {"order": "parallel spins", "energy_meV_per_magnetic_atom": 0}]}, "structure": {"cell": {"a": 7.45, "b": 7.532, "c": 10.566}, "sites": [["La", "4a", 0, 0, 0], ["La", "4c", 0.25, 0.25, 0.25], ["Fe", "4d", 0.25, 0.25, 0.75], ["Sb", "4b", 0, 0, 0.5], ["O", "4e", 0, 0.25, 0.1262], ["O", "4e", 0, 0.25, 0.4282], ["O", "4e", 0, 0.25, 0.8298], ["O", "16j", 0.1957, 0.0422, 0.6241]], "relaxed_in": "r²SCAN+U (U = 2.5 eV on Fe)", "starting_structure": "a guess, made by putting other elements into another crystal's structure, and relaxing or resizing it with learned potentials"}, "ground_state": {"method": "r²SCAN+U", "program": "dft", "energy_above_hull_meV_per_atom": 18}, "notes_on_the_results": {"notes": ["By their coarse meshes of k-points, the list's energies can be several meV off.", "Spins are opposed in all of the Fe–Fe pairs at 3.73 Å. The spins form alternating (101) layers, 3.0 Å apart.", "This is the lowest state found from ten collinear starts. The list's distances and energies, per Fe, are from rougher runs with fewer k-points, on the structure relaxed from parallel spins. With the two compared states relaxed and with the full k-points, this state lies 57 meV per Fe below parallel spins. The list leaves out further states, from −6.7 up."]}}